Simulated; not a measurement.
{"formula": "Pa2Np2S7", "space_group": "Cm", "property": "Bader charges", "method": {"name": "r²SCAN, with Bader's analysis of the density", "program": "our DFT code", "known_error": "In our tests on over 100 crystals, our DFT code's and VASP's mean charges of an element differed by 0.01 e in the median, and by about 0.3 e at most, in perchlorates, where our DFT code's match a calculation with all the electrons."}, "notes": ["Sites are numbered by element in the order of the structure's list, and are given only where an element's atoms differ by 0.05 e or more.", "A Bader charge is not an oxidation state: in a salt it's usually smaller, and in an alloy it also counts how the atoms share the space.", "Our own script averages the atoms' charges, and gives any maximum of the density on a bond between two like atoms of a non-metal or metalloid to those atoms.", "The values leave out spin–orbit coupling.", "The remaining notes are on the crystal's structure and ground state.", "Few compounds of Pa have been made, so a missing competing phase is likelier than usual.", "A partly filled 5f shell has several states in r²SCAN, and a calculation can end in one that is up to 0.1 eV per atom above the lowest, with another gap and another ranking of the magnetic orders. An order of the 5f electrons can distort a crystal far more here than it really does: in our tests it strained a cubic one by 3.5%.", "The ground state's moments on protactinium and neptunium are the spins alone, without the orbital moments that spin–orbit coupling brings. The real moments on protactinium and neptunium, and their order, may be quite different, or they may vanish.", "r²SCAN puts the filled 5f levels of protactinium and neptunium too high and the empty ones too low, so the real gap may be much wider than r²SCAN's.", "The ground state's two gaps alone don't show whether spin–orbit coupling has inverted the bands.", "With spin–orbit coupling a gap in r²SCAN is usually too narrow, unless the bands are inverted, so it needn't be nearer the real one than the gap without.", "r²SCAN can choose the wrong magnetic order, or give one to a crystal that really has none."], "structure": {"cell": {"a": 16.41, "b": 3.904, "c": 8.734, "beta": 119.66}, "sites": [["Pa", "2a", 0, 0, 0], ["Pa", "2a", 0.4818, 0, 0.4657], ["Np", "2a", 0.2358, 0, 0.4685], ["Np", "2a", 0.7298, 0, 0.9212], ["S", "2a", 0.1217, 0, 0.6305], ["S", "2a", 0.209, 0, 0.1268], ["S", "2a", 0.3472, 0, 0.8589], ["S", "2a", 0.5397, 0, 0.8274], ["S", "2a", 0.5896, 0, 0.2773], ["S", "2a", 0.8716, 0, 0.5311], ["S", "2a", 0.9136, 0, 0.2093]], "relaxed_in": "r²SCAN", "starting_structure": "a calculated one from the Alexandria database"}, "values": {"mean_charges_e": {"Pa": 2.24, "Np": 1.85, "S": -1.17}, "charges_of_unlike_sites_e": {"S1": -1.2, "S2": -1.15, "S3": -1.21, "S4": -1.1, "S5": -1.2, "S6": -1.2, "S7": -1.11}, "mean_basin_volumes_Å3": {"Pa": 19.1, "Np": 20.2, "S": 23.5}}, "ground_state": {"method": "r²SCAN", "program": "our DFT code", "energy_above_hull_meV_per_atom": 22, "magnetic_order": "antiferromagnetic"}, "notes_on_the_results": {"notes": ["The remaining notes are on the crystal's structure and ground state.", "The crystal's relaxation began in space group Imm2 with 11 atoms in the primitive cell, and didn't keep that symmetry."]}, "run_times": {"this_property": ["Our DFT code, r²SCAN single point with Bader charges (22 atoms, 84 k-points, spin-polarised): 3.1 min on 16 vCPUs (Intel Xeon)."]}}